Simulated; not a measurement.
{"formula": "KCrP2Se7", "space_group": "C2", "property": "phonon spectrum", "method": {"name": "harmonic phonons by finite displacements in r²SCAN+rVV10", "program": "Our DFT code for the forces and phonopy 4.13 for the interpolation, with our own scripts for the force constants and sums", "known_error": "In our tests of r²SCAN, 11 of 136 crystals with a measured structure had an imaginary mode, and in 7 crystals whose lowest mode was at 20i to 73i cm⁻¹, VASP's lay within 9 cm⁻¹ of it."}, "notes": ["The force constants are from frozen waves at 6 distinct wavevectors, on a superlattice that is at least 13 Å across.", "The LO–TO splitting is from Born charges and ε∞ found by perturbation theory in our DFT code with PBEsol+U, on the crystal as relaxed in PBEsol+U, with a U of 2.8 eV on Cr, so the longitudinal modes and the highest frequency are less sure than the rest.", "The optical frequencies at Γ are without the shift of the longitudinal modes.", "The zone's boundary is listed only where a wave doubles the cell.", "The dispersion's lines are in the reciprocal axes of the conventional cell, and run from Γ up to the wave that doubles the primitive cell. A point with * is interpolated, which is least sure for the lowest branches, and can make a real mode imaginary. At ζ = 0 the longitudinal modes have their shift for that direction.", "A negative frequency is an imaginary one.", "Wavevectors q are in the reciprocal axes of the conventional cell.", "The remaining notes are on the crystal's structure and ground state.", "Without a U, the gap in r²SCAN+rVV10 of a compound with moments on an open d shell can be several times too narrow.", "r²SCAN+rVV10 can choose the wrong magnetic order, or give one to a crystal that really has none."], "caution": "Some of these results are doubtful; see the notes after them.", "structure": {"cell": {"a": 9.055, "b": 10.125, "c": 6.545, "beta": 98.3}, "sites": [["K", "2a", 0, 0, 0], ["Cr", "2b", 0, 0.4137, 0.5], ["P", "4c", 0.2036, 0.7602, 0.578], ["Se", "2b", 0, 0.8964, 0.5], ["Se", "4c", 0.15, 0.5817, 0.7377], ["Se", "4c", 0.1554, 0.3909, 0.2107], ["Se", "4c", 0.1786, 0.2428, 0.6895]], "relaxed_in": "r²SCAN+rVV10", "starting_structure": "a calculated one from the Open Quantum Materials Database"}, "values": {"has_imaginary_modes": true, "most_imaginary_frequency_cm-1": -15, "most_imaginary_at": "q = (1, 0, 1/2)", "highest_frequency_cm-1": 483, "optical_frequencies_at_gamma_cm-1": [-6, 34, 54, 63, 66, 73, 92, 98, 100, 111, 113, 123, 129, 132, 143, 147, 157, 174, 177, 222, 229, 239, 241, 270, 342, 409, 448, 451, 461, 462], "highest_longitudinal_frequency_at_gamma_cm-1": 479, "frequencies_at_zone_boundary_cm-1": {"q = (1, 0, 1/2)": [-15, 35, 40, 53, 60, 66, 67, 71, 79, 79, 98, 100, 110, 113, 118, 118, 143, 145, 155, 158, 165, 180, 227, 230, 238, 247, 266, 338, 408, 449, 456, 458, 479], "q = (1/2, 1/2, 1/2)": [16, 29, 37, 47, 55, 63, 69, 75, 78, 82, 87, 95, 102, 120, 121, 124, 129, 143, 150, 159, 170, 180, 225, 230, 238, 246, 270, 343, 410, 444, 460, 463, 472], "q = (0, 0, 1/2)": [16, 17, 35, 37, 49, 58, 63, 65, 78, 92, 94, 98, 105, 111, 127, 128, 132, 144, 146, 156, 172, 180, 220, 231, 240, 242, 270, 339, 408, 450, 453, 461, 465], "q = (1, 0, 0)": [24, 33, 40, 47, 50, 56, 62, 78, 80, 84, 91, 98, 104, 111, 118, 128, 145, 145, 154, 157, 164, 183, 227, 229, 240, 249, 266, 341, 412, 443, 454, 459, 483], "q = (1/2, 1/2, 0)": [28, 28, 34, 39, 49, 62, 68, 70, 74, 83, 89, 99, 103, 117, 120, 130, 132, 144, 152, 160, 170, 179, 224, 231, 237, 248, 271, 348, 411, 445, 455, 461, 473]}, "dispersion_cm-1": {"(ζ, 0, 0)": {"ζ = 0": [-6, 0, 0, 0, 34, 54, 63, 69, 73, 92, 99, 99, 111, 113, 123, 129, 132, 143, 148, 157, 174, 177, 222, 229, 239, 249, 272, 353, 409, 448, 453, 462, 469], "ζ = 1/2*": [21, 32, 32, 41, 55, 56, 69, 72, 78, 84, 87, 96, 104, 115, 119, 127, 135, 145, 153, 159, 170, 178, 224, 231, 237, 248, 272, 351, 411, 443, 454, 462, 474], "ζ = 1": [24, 33, 40, 47, 50, 56, 62, 78, 80, 84, 91, 98, 104, 111, 118, 128, 145, 145, 154, 157, 164, 183, 227, 229, 240, 249, 266, 341, 412, 443, 454, 459, 483]}, "(0, ζ, 0)": {"ζ = 0": [-6, 0, 0, 0, 43, 54, 63, 66, 73, 92, 98, 100, 111, 113, 124, 129, 132, 144, 147, 157, 174, 178, 223, 229, 241, 243, 270, 342, 409, 448, 451, 461, 479], "ζ = 1/4*": [-11, 12, 19, 27, 43, 55, 64, 67, 75, 91, 95, 99, 107, 112, 123, 131, 135, 144, 147, 157, 172, 180, 223, 230, 242, 243, 269, 341, 409, 450, 450, 460, 480], "ζ = 1/2*": [1, 23, 33, 40, 47, 56, 68, 69, 78, 84, 92, 100, 102, 109, 121, 130, 142, 145, 149, 157, 169, 182, 225, 230, 242, 245, 267, 341, 410, 447, 454, 458, 481], "ζ = 1": [24, 33, 40, 47, 50, 56, 62, 78, 80, 84, 91, 98, 104, 111, 118, 128, 145, 145, 154, 157, 164, 183, 227, 229, 240, 249, 266, 341, 412, 443, 454, 459, 483]}, "(0, 0, ζ)": {"ζ = 0": [0, 0, 0, 11, 34, 54, 63, 67, 73, 93, 99, 99, 113, 115, 123, 129, 133, 143, 147, 157, 174, 177, 222, 229, 239, 241, 270, 342, 409, 448, 451, 462, 463], "ζ = 1/24*": [-2, 3, 6, 12, 34, 54, 62, 68, 73, 93, 99, 100, 113, 115, 123, 129, 133, 143, 147, 157, 174, 177, 222, 229, 239, 241, 270, 342, 409, 448, 451, 462, 463], "ζ = 1/4*": [12, 12, 25, 32, 41, 54, 58, 71, 75, 93, 94, 100, 111, 112, 124, 129, 132, 144, 147, 157, 173, 179, 221, 230, 239, 242, 270, 341, 408, 449, 452, 462, 464], "ζ = 1/2": [16, 17, 35, 37, 49, 58, 63, 65, 78, 92, 94, 98, 105, 111, 127, 128, 132, 144, 146, 156, 172, 180, 220, 231, 240, 242, 270, 339, 408, 450, 453, 461, 465]}}, "density_of_states": {"bin_width_cm-1": 25, "percent_of_modes": [3, 9, 12, 12, 10, 9, 9, 3, 2, 10, 3, 0, 0, 3, 0, 0, 3, 3, 8, 1], "percent_imaginary": 0.2}, "mean_frequency_cm-1": null, "zero_point_energy_meV_per_atom": null, "vibrational_entropy_J_per_K_mol_atoms": null, "isochoric_heat_capacity_J_per_K_mol_atoms": null}, "ground_state": {"method": "r²SCAN+rVV10", "program": "our DFT code", "energy_above_hull_meV_per_atom": 5, "magnetic_order": "antiferromagnetic"}, "notes_on_the_results": {"notes": ["There are imaginary modes at 2 of the 6 wavevectors that were calculated. The lowest calculated mode is 15i cm⁻¹ at q = (1, 0, 1/2). It has 52% of its kinetic energy on K and 43% on Se. K moves furthest. So the crystal would probably distort at 0 K, unless zero-point motion prevents it. Heat can make such a structure stable, which harmonic phonons can't show.", "The sums over the modes don't count as values, since they need every mode to be real. With every imaginary mode, which is 0.2% of all, taken as a real one of the same size, the sums over the zone give a mean frequency of 180 cm⁻¹, a zero-point energy of 33.4 meV per atom, and at 298 K an entropy of 37.5 and a heat capacity of 22.8 J/(K·mol of atoms). The lowest gap in the spectrum runs from 183 to 220 cm⁻¹.", "The forces are those of its calculated antiferromagnetic order at 0 K."]}, "run_times": {"this_property": ["Our DFT code, r²SCAN+rVV10 single point, 155 runs (spin-polarised): from 25 s (22 atoms, 48 k-points) to 2.6 min (44 atoms, 24 k-points) on 16 vCPUs, summing to 3.4 h.", "Our DFT code, PBEsol+U single point (22 atoms, 20 k-points, spin-polarised): 52 s on 4 vCPUs (Intel Xeon).", "Our DFT code, PBEsol+U single point (22 atoms, 72 k-points, spin-polarised): 45 s on 16 vCPUs (Intel Xeon).", "Our DFT code, PBEsol+U relaxation (22 atoms, 20 k-points, spin-polarised, 6 steps): 24 s on 16 vCPUs (Intel Xeon).", "Our DFT code, PBEsol+U single point with band energies, 2 runs (22 atoms, 72 k-points, spin-polarised): 63 s (bands at 65 k-points) and 76 s (bands at 43 k-points) on 16 vCPUs (Intel Xeon).", "Our DFT code, PBEsol+U DFPT permittivity and Born charges with their ground state (22 atoms, 45 k-points, further k-points of its own for the field's response, spin-polarised): 5.3 min on 16 vCPUs (Intel Xeon).", "phonopy, phonon spectrum and thermal properties from given force constants (11 atoms): 5 s on 4 vCPUs (Intel Xeon).", "phonopy, phonon density of states from given force constants (11 atoms): 2 s on 4 vCPUs (Intel Xeon).", "phonopy, phonon dispersion from given force constants (11 atoms): 1 s on 4 vCPUs (Intel Xeon).", "Together these used 58 vCPU-hours."]}}